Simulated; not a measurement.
{"material": "amorphous Nb₀.₆La₀.₄O₂.₁ on GaN", "family": "amorphous insulators on GaN and silicon carbide", "design": {"channel": "GaN", "host": "Nb", "guest": "La", "share": 0.4, "nitrogen": 0}, "what": "one periodic stack of amorphous Nb₀.₆La₀.₄O₂.₁ and GaN(0001), with two interfaces", "formula": "Ga120La13Nb19H18N120O76", "method": "Quenched from the melt with the learned potential PET-MAD, and partly relaxed in r²SCAN with the channel's inner planes held. The barriers use this stack's line-up, HSE06 edges for the channel, and dielectric-dependent PBE0 edges for the vibrating glass. The channel is two mirrored halves, whose backs are capped with hydrogen and face each other across a gap.", "check_against_measurements": {"summary": "Barriers for holes were compared with 18 photoemission values from three groups, mostly of simple oxides on GaN. A change of insulator within one group's values was 0.63 eV off, against 1.03 eV for predicting no change, but among the metal oxides alone it was hardly better than predicting no change. Barriers for electrons failed the same check (1.6 eV off, no better than no change), and oxynitrides, the interface's own dipole and the other properties are unchecked.", "properties": {"barrier for holes": {"bar": "missed, with an error in a change of 0.63 eV, where 0.5 was allowed and predicting no change gives 1.03", "least_change_taken_as_resolved": "0.65 eV"}}, "failed": {"barrier for electrons": "an error in a change of 1.63 eV, against a bar of 0.50 and 1.60 for predicting no change"}}, "known_limit": "Against 12 measured cases on GaN and SiC, ten of this method's conduction edges were within about 0.8 eV, as often high as low. MgO's was about 3 eV too low, and that of an oxide of Al and Ti 1.5 eV too high. So a change in the barrier for electrons between insulators was no better than predicting none.", "caveats": ["By our own rule, a cell is partly crystallised if its cations' strongest Bragg peak is over half a perfect crystal's. Glassy ones have 0.15 to 0.4 of it, and some lie between.", "The hybrid's gaps of these glasses can miss those of real films by about 2 eV either way. Silica's is 9.9 eV against a measured 8.9 (Afanas'ev and Stesmans, 2000), and MgO's barriers on GaN are 2.3 eV for holes and 0.1 for electrons, against a measured 1.2 and 2.8 (Supardan and colleagues, 2019)."], "quench_ps": 13.8, "partly_crystallised": false, "strongest_bragg_peak_of_the_cations": 0.318, "barriers_ev": {"electrons": 1.579, "holes": 0.452}, "r2scan_gap_at_one_k_point_ev": 2.155, "largest_force_left_ev_angstrom": 0.263, "structure_from_learned_potential": {"lattice_angstrom": [[9.567, 5.524, 0.0], [-9.567, 5.524, 0.0], [0.0, 0.0, 47.473]], "sites_fractional": [["Ga", 0.9973, 0.4993, 0.5899], ["Ga", 0.1662, 0.8346, 0.5908], ["Ga", 0.9976, 0.0018, 0.5899], ["Ga", 0.1655, 0.3291, 0.5919], ["Ga", 0.33, 0.663, 0.5916], ["Ga", 0.3369, 0.1703, 0.5875], ["Ga", 0.4984, 0.5, 0.5904], ["Ga", 0.6631, 0.8338, 0.5919], ["Ga", 0.4987, 0.999, 0.5902], ["Ga", 0.6657, 0.3315, 0.5889], ["Ga", 0.8318, 0.6668, 0.5918], ["Ga", 0.8318, 0.1674, 0.5897], ["N", 0.1652, 0.6675, 0.5779], ["N", 0.3328, 0.9992, 0.5766], ["N", 0.1669, 0.1666, 0.5771], ["N", 0.3304, 0.4965, 0.5779], ["N", 0.4949, 0.8301, 0.578], ["N", 0.5022, 0.3371, 0.5759], ["N", 0.666, 0.6694, 0.5782], ["N", 0.8294, 0.9989, 0.5772], ["N", 0.664, 0.1648, 0.5767], ["N", 0.8332, 0.5014, 0.5771], ["N", 0.9981, 0.8335, 0.5787], ["N", 0.0005, 0.3325, 0.5776], ["Ga", 0.167, 0.667, 0.5365], ["Ga", 0.3334, 0.9994, 0.5358], ["Ga", 0.1665, 0.1671, 0.5359], ["Ga", 0.3329, 0.4993, 0.5366], ["Ga", 0.4993, 0.8325, 0.5366], ["Ga", 0.5007, 0.3345, 0.5354], ["Ga", 0.6668, 0.6674, 0.5367], ["Ga", 0.8322, 0.9994, 0.5362], ["Ga", 0.6661, 0.1663, 0.5358], ["Ga", 0.8336, 0.5007, 0.5361], ["Ga", 0.9997, 0.8331, 0.5366], ["Ga", 0.0004, 0.3332, 0.5363], ["N", 0.0, 0.5, 0.5228], ["N", 0.1667, 0.8333, 0.5228], ["N", 0.0, 0.0, 0.5228], ["N", 0.1667, 0.3333, 0.5228], ["N", 0.3333, 0.6667, 0.5228], ["N", 0.3333, 0.1667, 0.5228], ["N", 0.5, 0.5, 0.5228], ["N", 0.6667, 0.8333, 0.5228], ["N", 0.5, 0.0, 0.5228], ["N", 0.6667, 0.3333, 0.5228], ["N", 0.8333, 0.6667, 0.5228], ["N", 0.8333, 0.1667, 0.5228], ["Ga", 0.0, 0.5, 0.4816], ["Ga", 0.1667, 0.8333, 0.4816], ["Ga", 0.0, 0.0, 0.4816], ["Ga", 0.1667, 0.3333, 0.4816], ["Ga", 0.3333, 0.6667, 0.4816], ["Ga", 0.3333, 0.1667, 0.4816], ["Ga", 0.5, 0.5, 0.4816], ["Ga", 0.6667, 0.8333, 0.4816], ["Ga", 0.5, 0.0, 0.4816], ["Ga", 0.6667, 0.3333, 0.4816], ["Ga", 0.8333, 0.6667, 0.4816], ["Ga", 0.8333, 0.1667, 0.4816], ["N", 0.1667, 0.6667, 0.4681], ["N", 0.3333, 1.0, 0.4681], ["N", 0.1667, 0.1667, 0.4681], ["N", 0.3333, 0.5, 0.4681], ["N", 0.5, 0.8333, 0.4681], ["N", 0.5, 0.3333, 0.4681], ["N", 0.6667, 0.6667, 0.4681], ["N", 0.8333, 1.0, 0.4681], ["N", 0.6667, 0.1667, 0.4681], ["N", 0.8333, 0.5, 0.4681], ["N", 0.0, 0.8333, 0.4681], ["N", 1.0, 0.3333, 0.4681], ["Ga", 0.1667, 0.6667, 0.4269], ["Ga", 0.3333, 1.0, 0.4269], ["Ga", 0.1667, 0.1667, 0.4269], ["Ga", 0.3333, 0.5, 0.4269], ["Ga", 0.5, 0.8333, 0.4269], ["Ga", 0.5, 0.3333, 0.4269], ["Ga", 0.6667, 0.6667, 0.4269], ["Ga", 0.8333, 1.0, 0.4269], ["Ga", 0.6667, 0.1667, 0.4269], ["Ga", 0.8333, 0.5, 0.4269], ["Ga", 0.0, 0.8333, 0.4269], ["Ga", 1.0, 0.3333, 0.4269], ["N", 0.0, 0.5, 0.4134], ["N", 0.1667, 0.8333, 0.4134], ["N", 0.0, 0.0, 0.4134], ["N", 0.1667, 0.3333, 0.4134], ["N", 0.3333, 0.6667, 0.4134], ["N", 0.3333, 0.1667, 0.4134], ["N", 0.5, 0.5, 0.4134], ["N", 0.6667, 0.8333, 0.4134], ["N", 0.5, 0.0, 0.4134], ["N", 0.6667, 0.3333, 0.4134], ["N", 0.8333, 0.6667, 0.4134], ["N", 0.8333, 0.1667, 0.4134], ["Ga", 0.0, 0.5, 0.3722], ["Ga", 0.1667, 0.8333, 0.3722], ["Ga", 0.0, 0.0, 0.3722], ["Ga", 0.1667, 0.3333, 0.3722], ["Ga", 0.3333, 0.6667, 0.3722], ["Ga", 0.3333, 0.1667, 0.3722], ["Ga", 0.5, 0.5, 0.3722], ["Ga", 0.6667, 0.8333, 0.3722], ["Ga", 0.5, 0.0, 0.3722], ["Ga", 0.6667, 0.3333, 0.3722], ["Ga", 0.8333, 0.6667, 0.3722], ["Ga", 0.8333, 0.1667, 0.3722], ["N", 0.1667, 0.6667, 0.3587], ["N", 0.3333, 1.0, 0.3587], ["N", 0.1667, 0.1667, 0.3587], ["N", 0.3333, 0.5, 0.3587], ["N", 0.5, 0.8333, 0.3587], ["N", 0.5, 0.3333, 0.3587], ["N", 0.6667, 0.6667, 0.3587], ["N", 0.8333, 1.0, 0.3587], ["N", 0.6667, 0.1667, 0.3587], ["N", 0.8333, 0.5, 0.3587], ["N", 0.0, 0.8333, 0.3587], ["N", 1.0, 0.3333, 0.3587], ["H", 0.3333, 1.0, 0.3372], ["H", 0.1667, 0.1667, 0.3372], ["H", 0.3333, 0.5, 0.3372], ["H", 0.5, 0.8333, 0.3372], ["H", 0.6667, 0.6667, 0.3372], ["H", 0.6667, 0.1667, 0.3372], ["H", 0.8333, 0.5, 0.3372], ["H", 0.0, 0.8333, 0.3372], ["H", 1.0, 0.3333, 0.3372], ["Ga", 0.004, 0.5031, 0.9992], ["Ga", 0.1663, 0.832, 0.9992], ["Ga", 0.0023, 0.0037, 0.9982], ["Ga", 0.1709, 0.3346, 0.9998], ["Ga", 0.3336, 0.6697, 0.9993], ["Ga", 0.3367, 0.1677, 0.9987], ["Ga", 0.5004, 0.4997, 0.0015], ["Ga", 0.6666, 0.83, 0.0005], ["Ga", 0.5001, 0.0023, 0.0008], ["Ga", 0.674, 0.336, 0.0005], ["Ga", 0.8334, 0.6677, 0.0006], ["Ga", 0.832, 0.1654, 0.0091], ["N", 0.1671, 0.6673, 0.014], ["N", 0.3314, 0.9998, 0.013], ["N", 0.1707, 0.1676, 0.013], ["N", 0.3345, 0.5034, 0.0135], ["N", 0.503, 0.8358, 0.0131], ["N", 0.5038, 0.3329, 0.0132], ["N", 0.6668, 0.6665, 0.0146], ["N", 0.8325, 0.9976, 0.0136], ["N", 0.6668, 0.1678, 0.0154], ["N", 0.8381, 0.5028, 0.0131], ["N", 0.0006, 0.8356, 0.0127], ["N", 0.0009, 0.3338, 0.0133], ["Ga", 0.1671, 0.6674, 0.0546], ["Ga", 0.3321, 0.9998, 0.0544], ["Ga", 0.1675, 0.1664, 0.0542], ["Ga", 0.3337, 0.5011, 0.0546], ["Ga", 0.5001, 0.8332, 0.0545], ["Ga", 0.4999, 0.3328, 0.0546], ["Ga", 0.6668, 0.6664, 0.0552], ["Ga", 0.8335, 0.9971, 0.0556], ["Ga", 0.6646, 0.1667, 0.0564], ["Ga", 0.8344, 0.5007, 0.0546], ["Ga", 0.0006, 0.8338, 0.0541], ["Ga", 0.0027, 0.3361, 0.0555], ["N", 0.0, 0.5, 0.0682], ["N", 0.1667, 0.8333, 0.0682], ["N", 0.0, 0.0, 0.0682], ["N", 0.1667, 0.3333, 0.0682], ["N", 0.3333, 0.6667, 0.0682], ["N", 0.3333, 0.1667, 0.0682], ["N", 0.5, 0.5, 0.0682], ["N", 0.6667, 0.8333, 0.0682], ["N", 0.5, 0.0, 0.0682], ["N", 0.6667, 0.3333, 0.0682], ["N", 0.8333, 0.6667, 0.0682], ["N", 0.8333, 0.1667, 0.0682], ["Ga", 0.0, 0.5, 0.1094], ["Ga", 0.1667, 0.8333, 0.1094], ["Ga", 0.0, 0.0, 0.1094], ["Ga", 0.1667, 0.3333, 0.1094], ["Ga", 0.3333, 0.6667, 0.1094], ["Ga", 0.3333, 0.1667, 0.1094], ["Ga", 0.5, 0.5, 0.1094], ["Ga", 0.6667, 0.8333, 0.1094], ["Ga", 0.5, 0.0, 0.1094], ["Ga", 0.6667, 0.3333, 0.1094], ["Ga", 0.8333, 0.6667, 0.1094], ["Ga", 0.8333, 0.1667, 0.1094], ["N", 0.1667, 0.6667, 0.1229], ["N", 0.3333, 1.0, 0.1229], ["N", 0.1667, 0.1667, 0.1229], ["N", 0.3333, 0.5, 0.1229], ["N", 0.5, 0.8333, 0.1229], ["N", 0.5, 0.3333, 0.1229], ["N", 0.6667, 0.6667, 0.1229], ["N", 0.8333, 1.0, 0.1229], ["N", 0.6667, 0.1667, 0.1229], ["N", 0.8333, 0.5, 0.1229], ["N", 0.0, 0.8333, 0.1229], ["N", 1.0, 0.3333, 0.1229], ["Ga", 0.1667, 0.6667, 0.1641], ["Ga", 0.3333, 1.0, 0.1641], ["Ga", 0.1667, 0.1667, 0.1641], ["Ga", 0.3333, 0.5, 0.1641], ["Ga", 0.5, 0.8333, 0.1641], ["Ga", 0.5, 0.3333, 0.1641], ["Ga", 0.6667, 0.6667, 0.1641], ["Ga", 0.8333, 1.0, 0.1641], ["Ga", 0.6667, 0.1667, 0.1641], ["Ga", 0.8333, 0.5, 0.1641], ["Ga", 0.0, 0.8333, 0.1641], ["Ga", 1.0, 0.3333, 0.1641], ["N", 0.0, 0.5, 0.1776], ["N", 0.1667, 0.8333, 0.1776], ["N", 0.0, 0.0, 0.1776], ["N", 0.1667, 0.3333, 0.1776], ["N", 0.3333, 0.6667, 0.1776], ["N", 0.3333, 0.1667, 0.1776], ["N", 0.5, 0.5, 0.1776], ["N", 0.6667, 0.8333, 0.1776], ["N", 0.5, 0.0, 0.1776], ["N", 0.6667, 0.3333, 0.1776], ["N", 0.8333, 0.6667, 0.1776], ["N", 0.8333, 0.1667, 0.1776], ["Ga", 0.0, 0.5, 0.2188], ["Ga", 0.1667, 0.8333, 0.2188], ["Ga", 0.0, 0.0, 0.2188], ["Ga", 0.1667, 0.3333, 0.2188], ["Ga", 0.3333, 0.6667, 0.2188], ["Ga", 0.3333, 0.1667, 0.2188], ["Ga", 0.5, 0.5, 0.2188], ["Ga", 0.6667, 0.8333, 0.2188], ["Ga", 0.5, 0.0, 0.2188], ["Ga", 0.6667, 0.3333, 0.2188], ["Ga", 0.8333, 0.6667, 0.2188], ["Ga", 0.8333, 0.1667, 0.2188], ["N", 0.1667, 0.6667, 0.2323], ["N", 0.3333, 1.0, 0.2323], ["N", 0.1667, 0.1667, 0.2323], ["N", 0.3333, 0.5, 0.2323], ["N", 0.5, 0.8333, 0.2323], ["N", 0.5, 0.3333, 0.2323], ["N", 0.6667, 0.6667, 0.2323], ["N", 0.8333, 1.0, 0.2323], ["N", 0.6667, 0.1667, 0.2323], ["N", 0.8333, 0.5, 0.2323], ["N", 0.0, 0.8333, 0.2323], ["N", 1.0, 0.3333, 0.2323], ["H", 0.3333, 1.0, 0.2538], ["H", 0.1667, 0.1667, 0.2538], ["H", 0.3333, 0.5, 0.2538], ["H", 0.5, 0.8333, 0.2538], ["H", 0.6667, 0.6667, 0.2538], ["H", 0.6667, 0.1667, 0.2538], ["H", 0.8333, 0.5, 0.2538], ["H", 0.0, 0.8333, 0.2538], ["H", 1.0, 0.3333, 0.2538], ["O", 0.1395, 0.9692, 0.8354], ["Nb", 0.6972, 0.0169, 0.6514], ["O", 0.4863, 0.6384, 0.9145], ["Nb", 0.9354, 0.5942, 0.8103], ["O", 0.5985, 0.8391, 0.7401], ["O", 0.1731, 0.3364, 0.9619], ["O", 0.8327, 0.2365, 0.7175], ["La", 0.603, 0.237, 0.7067], ["O", 0.0045, 0.4922, 0.6291], ["O", 0.2937, 0.4229, 0.8764], ["O", 0.2989, 0.6193, 0.6297], ["O", 0.7741, 0.7036, 0.9096], ["O", 0.3511, 0.9122, 0.8176], ["O", 0.5097, 0.4903, 0.6293], ["Nb", 0.1425, 0.4894, 0.6497], ["O", 0.6544, 0.2728, 0.8637], ["O", 0.5313, 0.4682, 0.8136], ["O", 0.6622, 0.8073, 0.9604], ["Nb", 0.3303, 0.5971, 0.8871], ["O", 0.7572, 0.0621, 0.9121], ["O", 0.3692, 0.1864, 0.9587], ["O", 0.9547, 0.65, 0.8462], ["O", 0.5195, 0.0994, 0.9101], ["La", 0.1402, 0.1581, 0.8644], ["O", 0.1443, 0.5658, 0.6844], ["O", 0.7929, 0.8207, 0.8389], ["La", 0.8228, 0.5159, 0.8891], ["O", 0.99, 0.0142, 0.9607], ["O", 0.2681, 0.677, 0.8598], ["Nb", 0.1636, 0.6632, 0.9374], ["O", 0.669, 0.343, 0.6278], ["O", 0.6211, 0.0479, 0.6828], ["O", 0.8538, 0.0257, 0.6729], ["O", 0.0382, 0.6793, 0.9126], ["O", 0.5697, 0.9894, 0.8642], ["O", 0.5183, 0.0393, 0.9633], ["O", 0.7999, 0.7705, 0.7314], ["Nb", 0.7309, 0.1446, 0.8791], ["La", 0.4153, 0.3394, 0.7719], ["O", 0.3707, 0.0513, 0.685], ["O", 0.1851, 0.0125, 0.8934], ["O", 0.0908, 0.7664, 0.7858], ["O", 0.6538, 0.5204, 0.859], ["La", 0.0211, 0.8864, 0.9282], ["O", 0.073, 0.1237, 0.7064], ["O", 0.4945, 0.0051, 0.6305], ["O", 0.8319, 0.9409, 0.7718], ["O", 0.3676, 0.2131, 0.7258], ["La", 0.8292, 0.0199, 0.7264], ["Nb", 0.2104, 0.9434, 0.8031], ["O", 0.7006, 0.3172, 0.9624], ["Nb", 0.6588, 0.7394, 0.7595], ["Nb", 0.0833, 0.4106, 0.7835], ["O", 0.0976, 0.2017, 0.9079], ["La", 0.7846, 0.0072, 0.8121], ["O", 0.3318, 0.7052, 0.9616], ["O", 0.5387, 0.5539, 0.7521], ["O", 0.7105, 0.1344, 0.7807], ["O", 0.0369, 0.3125, 0.6762], ["Nb", 0.216, 0.073, 0.7072], ["O", 0.5917, 0.7426, 0.8], ["O", 0.1007, 0.5507, 0.8102], ["La", 0.9683, 0.2659, 0.9334], ["O", 0.3217, 0.7816, 0.9094], ["O", 0.6302, 0.3283, 0.7521], ["O", 0.9086, 0.4431, 0.7735], ["O", 0.5068, 0.5023, 0.9624], ["O", 0.1503, 0.8107, 0.9601], ["O", 0.1028, 0.4221, 0.7418], ["O", 0.8142, 0.6463, 0.6308], ["O", 0.6378, 0.432, 0.6829], ["O", 0.7772, 0.4096, 0.8191], ["La", 0.354, 0.694, 0.8156], ["O", 0.1924, 0.8648, 0.6299], ["O", 0.8499, 0.3281, 0.9005], ["O", 0.3704, 0.1757, 0.6258], ["O", 0.1298, 0.9036, 0.724], ["O", 0.9934, 0.0403, 0.6275], ["Nb", 0.3401, 0.0222, 0.6458], ["O", 0.9973, 0.2365, 0.7972], ["Nb", 0.557, 0.3316, 0.8396], ["Nb", 0.6597, 0.4856, 0.6457], ["O", 0.5646, 0.3757, 0.9194], ["O", 0.3812, 0.221, 0.8535], ["O", 0.1824, 0.0849, 0.6651], ["O", 0.8655, 0.1478, 0.8555], ["O", 0.8219, 0.6444, 0.7895], ["Nb", 0.5391, 0.2181, 0.9399], ["O", 0.1812, 0.5106, 0.9149], ["O", 0.5334, 0.2354, 0.8039], ["O", 0.8046, 0.6631, 0.9621], ["O", 0.4957, 0.6702, 0.8533], ["O", 0.6431, 0.8539, 0.6303], ["Nb", 0.7138, 0.2985, 0.7832], ["O", 0.1497, 0.318, 0.6321], ["O", 0.2542, 0.0929, 0.7807], ["O", 0.0303, 0.5065, 0.9605], ["La", 0.9427, 0.6916, 0.7424], ["Nb", 0.6336, 0.6542, 0.8348], ["Nb", 0.9972, 0.4055, 0.7099], ["O", 0.806, 0.1678, 0.6285], ["La", 0.5352, 0.8935, 0.9315], ["O", 0.272, 0.4722, 0.7884], ["Nb", 0.0473, 0.144, 0.66], ["La", 0.3227, 0.3519, 0.9284], ["O", 0.9092, 0.507, 0.7119], ["Nb", 0.6542, 0.6529, 0.9403], ["La", 0.3302, 0.9451, 0.8719]]}, "structure_after_r2scan": {"lattice_angstrom": [[9.567, 5.524, 0.0], [-9.567, 5.524, 0.0], [0.0, 0.0, 47.473]], "sites_fractional": [["Ga", 0.9979, 0.4971, 0.591], ["Ga", 0.1659, 0.8323, 0.5908], ["Ga", 0.9978, 1.0, 0.5898], ["Ga", 0.166, 0.3269, 0.592], ["Ga", 0.33, 0.6607, 0.5921], ["Ga", 0.3374, 0.1688, 0.5877], ["Ga", 0.499, 0.4982, 0.5912], ["Ga", 0.6631, 0.831, 0.5916], ["Ga", 0.4992, 0.9975, 0.5903], ["Ga", 0.666, 0.3306, 0.5893], ["Ga", 0.8326, 0.6653, 0.592], ["Ga", 0.8316, 0.1653, 0.5903], ["N", 0.1652, 0.6651, 0.5781], ["N", 0.3332, 0.9975, 0.5765], ["N", 0.1675, 0.165, 0.5769], ["N", 0.3314, 0.495, 0.578], ["N", 0.4947, 0.8283, 0.5779], ["N", 0.5028, 0.336, 0.576], ["N", 0.6664, 0.667, 0.5781], ["N", 0.8292, 0.9974, 0.5771], ["N", 0.6645, 0.1639, 0.5768], ["N", 0.8344, 0.4998, 0.5773], ["N", 0.9985, 0.832, 0.5783], ["N", 0.0005, 0.3306, 0.5779], ["Ga", 0.1668, 0.6665, 0.5368], ["Ga", 0.3335, 0.9992, 0.5359], ["Ga", 0.1667, 0.1671, 0.536], ["Ga", 0.3331, 0.4992, 0.5368], ["Ga", 0.4991, 0.8323, 0.5367], ["Ga", 0.5009, 0.3346, 0.5356], ["Ga", 0.6667, 0.6669, 0.5368], ["Ga", 0.8322, 0.9994, 0.5363], ["Ga", 0.6662, 0.1662, 0.536], ["Ga", 0.8339, 0.5005, 0.5364], ["Ga", 0.9996, 0.8328, 0.5367], ["Ga", 0.0004, 0.333, 0.5366], ["N", 0.0, 0.5, 0.5228], ["N", 0.1667, 0.8333, 0.5228], ["N", 0.0, 0.0, 0.5228], ["N", 0.1667, 0.3333, 0.5228], ["N", 0.3333, 0.6667, 0.5228], ["N", 0.3333, 0.1667, 0.5228], ["N", 0.5, 0.5, 0.5228], ["N", 0.6667, 0.8333, 0.5228], ["N", 0.5, 0.0, 0.5228], ["N", 0.6667, 0.3333, 0.5228], ["N", 0.8333, 0.6667, 0.5228], ["N", 0.8333, 0.1667, 0.5228], ["Ga", 0.0, 0.5, 0.4816], ["Ga", 0.1667, 0.8333, 0.4816], ["Ga", 0.0, 0.0, 0.4816], ["Ga", 0.1667, 0.3333, 0.4816], ["Ga", 0.3333, 0.6667, 0.4816], ["Ga", 0.3333, 0.1667, 0.4816], ["Ga", 0.5, 0.5, 0.4816], ["Ga", 0.6667, 0.8333, 0.4816], ["Ga", 0.5, 0.0, 0.4816], ["Ga", 0.6667, 0.3333, 0.4816], ["Ga", 0.8333, 0.6667, 0.4816], ["Ga", 0.8333, 0.1667, 0.4816], ["N", 0.1667, 0.6667, 0.4681], ["N", 0.3333, 1.0, 0.4681], ["N", 0.1667, 0.1667, 0.4681], ["N", 0.3333, 0.5, 0.4681], ["N", 0.5, 0.8333, 0.4681], ["N", 0.5, 0.3333, 0.4681], ["N", 0.6667, 0.6667, 0.4681], ["N", 0.8333, 1.0, 0.4681], ["N", 0.6667, 0.1667, 0.4681], ["N", 0.8333, 0.5, 0.4681], ["N", 0.0, 0.8333, 0.4681], ["N", 1.0, 0.3333, 0.4681], ["Ga", 0.1667, 0.6667, 0.4269], ["Ga", 0.3333, 1.0, 0.4269], ["Ga", 0.1667, 0.1667, 0.4269], ["Ga", 0.3333, 0.5, 0.4269], ["Ga", 0.5, 0.8333, 0.4269], ["Ga", 0.5, 0.3333, 0.4269], ["Ga", 0.6667, 0.6667, 0.4269], ["Ga", 0.8333, 1.0, 0.4269], ["Ga", 0.6667, 0.1667, 0.4269], ["Ga", 0.8333, 0.5, 0.4269], ["Ga", 0.0, 0.8333, 0.4269], ["Ga", 1.0, 0.3333, 0.4269], ["N", 0.0, 0.5, 0.4134], ["N", 0.1667, 0.8333, 0.4134], ["N", 0.0, 0.0, 0.4134], ["N", 0.1667, 0.3333, 0.4134], ["N", 0.3333, 0.6667, 0.4134], ["N", 0.3333, 0.1667, 0.4134], ["N", 0.5, 0.5, 0.4134], ["N", 0.6667, 0.8333, 0.4134], ["N", 0.5, 0.0, 0.4134], ["N", 0.6667, 0.3333, 0.4134], ["N", 0.8333, 0.6667, 0.4134], ["N", 0.8333, 0.1667, 0.4134], ["Ga", 0.0, 0.5, 0.3722], ["Ga", 0.1667, 0.8333, 0.3722], ["Ga", 0.0, 0.0, 0.3722], ["Ga", 0.1667, 0.3333, 0.3722], ["Ga", 0.3333, 0.6667, 0.3722], ["Ga", 0.3333, 0.1667, 0.3722], ["Ga", 0.5, 0.5, 0.3722], ["Ga", 0.6667, 0.8333, 0.3722], ["Ga", 0.5, 0.0, 0.3722], ["Ga", 0.6667, 0.3333, 0.3722], ["Ga", 0.8333, 0.6667, 0.3722], ["Ga", 0.8333, 0.1667, 0.3722], ["N", 0.1667, 0.6667, 0.3587], ["N", 0.3333, 1.0, 0.3587], ["N", 0.1667, 0.1667, 0.3587], ["N", 0.3333, 0.5, 0.3587], ["N", 0.5, 0.8333, 0.3587], ["N", 0.5, 0.3333, 0.3587], ["N", 0.6667, 0.6667, 0.3587], ["N", 0.8333, 1.0, 0.3587], ["N", 0.6667, 0.1667, 0.3587], ["N", 0.8333, 0.5, 0.3587], ["N", 0.0, 0.8333, 0.3587], ["N", 1.0, 0.3333, 0.3587], ["H", 0.3333, 1.0, 0.3372], ["H", 0.1667, 0.1667, 0.3372], ["H", 0.3333, 0.5, 0.3372], ["H", 0.5, 0.8333, 0.3372], ["H", 0.6667, 0.6667, 0.3372], ["H", 0.6667, 0.1667, 0.3372], ["H", 0.8333, 0.5, 0.3372], ["H", 0.0, 0.8333, 0.3372], ["H", 1.0, 0.3333, 0.3372], ["Ga", 0.0046, 0.5057, 0.999], ["Ga", 0.166, 0.8336, 0.9985], ["Ga", 0.0035, 0.0037, 0.9984], ["Ga", 0.17, 0.3356, 0.9997], ["Ga", 0.3335, 0.6716, 0.9988], ["Ga", 0.3371, 0.1696, 0.999], ["Ga", 0.5002, 0.5015, 0.0012], ["Ga", 0.6664, 0.8312, 0.9997], ["Ga", 0.5004, 0.0034, 0.0005], ["Ga", 0.6758, 0.3377, 0.0007], ["Ga", 0.8327, 0.669, 1.0], ["Ga", 0.8319, 0.1663, 0.0085], ["N", 0.1677, 0.6697, 0.0139], ["N", 0.3315, 0.0009, 0.0129], ["N", 0.1713, 0.1694, 0.0132], ["N", 0.3342, 0.5049, 0.0134], ["N", 0.5032, 0.8369, 0.0131], ["N", 0.5053, 0.3351, 0.0132], ["N", 0.6667, 0.6682, 0.0145], ["N", 0.8328, 0.9987, 0.0135], ["N", 0.6672, 0.1689, 0.0156], ["N", 0.8389, 0.5051, 0.0133], ["N", 0.0003, 0.8352, 0.0129], ["N", 0.0005, 0.3354, 0.0134], ["Ga", 0.1672, 0.6678, 0.0543], ["Ga", 0.332, 0.9998, 0.0541], ["Ga", 0.1677, 0.1668, 0.0541], ["Ga", 0.3337, 0.5015, 0.0543], ["Ga", 0.5002, 0.8333, 0.0541], ["Ga", 0.5002, 0.3332, 0.0544], ["Ga", 0.6668, 0.6667, 0.0549], ["Ga", 0.8333, 0.9972, 0.0552], ["Ga", 0.6646, 0.1668, 0.0561], ["Ga", 0.8346, 0.5013, 0.0544], ["Ga", 0.0005, 0.8334, 0.0539], ["Ga", 0.0025, 0.3362, 0.0552], ["N", 0.0, 0.5, 0.0682], ["N", 0.1667, 0.8333, 0.0682], ["N", 0.0, 0.0, 0.0682], ["N", 0.1667, 0.3333, 0.0682], ["N", 0.3333, 0.6667, 0.0682], ["N", 0.3333, 0.1667, 0.0682], ["N", 0.5, 0.5, 0.0682], ["N", 0.6667, 0.8333, 0.0682], ["N", 0.5, 0.0, 0.0682], ["N", 0.6667, 0.3333, 0.0682], ["N", 0.8333, 0.6667, 0.0682], ["N", 0.8333, 0.1667, 0.0682], ["Ga", 0.0, 0.5, 0.1094], ["Ga", 0.1667, 0.8333, 0.1094], ["Ga", 0.0, 0.0, 0.1094], ["Ga", 0.1667, 0.3333, 0.1094], ["Ga", 0.3333, 0.6667, 0.1094], ["Ga", 0.3333, 0.1667, 0.1094], ["Ga", 0.5, 0.5, 0.1094], ["Ga", 0.6667, 0.8333, 0.1094], ["Ga", 0.5, 0.0, 0.1094], ["Ga", 0.6667, 0.3333, 0.1094], ["Ga", 0.8333, 0.6667, 0.1094], ["Ga", 0.8333, 0.1667, 0.1094], ["N", 0.1667, 0.6667, 0.1229], ["N", 0.3333, 1.0, 0.1229], ["N", 0.1667, 0.1667, 0.1229], ["N", 0.3333, 0.5, 0.1229], ["N", 0.5, 0.8333, 0.1229], ["N", 0.5, 0.3333, 0.1229], ["N", 0.6667, 0.6667, 0.1229], ["N", 0.8333, 1.0, 0.1229], ["N", 0.6667, 0.1667, 0.1229], ["N", 0.8333, 0.5, 0.1229], ["N", 0.0, 0.8333, 0.1229], ["N", 1.0, 0.3333, 0.1229], ["Ga", 0.1667, 0.6667, 0.1641], ["Ga", 0.3333, 1.0, 0.1641], ["Ga", 0.1667, 0.1667, 0.1641], ["Ga", 0.3333, 0.5, 0.1641], ["Ga", 0.5, 0.8333, 0.1641], ["Ga", 0.5, 0.3333, 0.1641], ["Ga", 0.6667, 0.6667, 0.1641], ["Ga", 0.8333, 1.0, 0.1641], ["Ga", 0.6667, 0.1667, 0.1641], ["Ga", 0.8333, 0.5, 0.1641], ["Ga", 0.0, 0.8333, 0.1641], ["Ga", 1.0, 0.3333, 0.1641], ["N", 0.0, 0.5, 0.1776], ["N", 0.1667, 0.8333, 0.1776], ["N", 0.0, 0.0, 0.1776], ["N", 0.1667, 0.3333, 0.1776], ["N", 0.3333, 0.6667, 0.1776], ["N", 0.3333, 0.1667, 0.1776], ["N", 0.5, 0.5, 0.1776], ["N", 0.6667, 0.8333, 0.1776], ["N", 0.5, 0.0, 0.1776], ["N", 0.6667, 0.3333, 0.1776], ["N", 0.8333, 0.6667, 0.1776], ["N", 0.8333, 0.1667, 0.1776], ["Ga", 0.0, 0.5, 0.2188], ["Ga", 0.1667, 0.8333, 0.2188], ["Ga", 0.0, 0.0, 0.2188], ["Ga", 0.1667, 0.3333, 0.2188], ["Ga", 0.3333, 0.6667, 0.2188], ["Ga", 0.3333, 0.1667, 0.2188], ["Ga", 0.5, 0.5, 0.2188], ["Ga", 0.6667, 0.8333, 0.2188], ["Ga", 0.5, 0.0, 0.2188], ["Ga", 0.6667, 0.3333, 0.2188], ["Ga", 0.8333, 0.6667, 0.2188], ["Ga", 0.8333, 0.1667, 0.2188], ["N", 0.1667, 0.6667, 0.2323], ["N", 0.3333, 1.0, 0.2323], ["N", 0.1667, 0.1667, 0.2323], ["N", 0.3333, 0.5, 0.2323], ["N", 0.5, 0.8333, 0.2323], ["N", 0.5, 0.3333, 0.2323], ["N", 0.6667, 0.6667, 0.2323], ["N", 0.8333, 1.0, 0.2323], ["N", 0.6667, 0.1667, 0.2323], ["N", 0.8333, 0.5, 0.2323], ["N", 0.0, 0.8333, 0.2323], ["N", 1.0, 0.3333, 0.2323], ["H", 0.3333, 1.0, 0.2538], ["H", 0.1667, 0.1667, 0.2538], ["H", 0.3333, 0.5, 0.2538], ["H", 0.5, 0.8333, 0.2538], ["H", 0.6667, 0.6667, 0.2538], ["H", 0.6667, 0.1667, 0.2538], ["H", 0.8333, 0.5, 0.2538], ["H", 0.0, 0.8333, 0.2538], ["H", 1.0, 0.3333, 0.2538], ["O", 0.0636, 0.9917, 0.825], ["Nb", 0.6904, 0.0044, 0.6508], ["O", 0.484, 0.6435, 0.9143], ["Nb", 0.9232, 0.5789, 0.8081], ["O", 0.5854, 0.8298, 0.7408], ["O", 0.1668, 0.3384, 0.9621], ["O", 0.8327, 0.2274, 0.7153], ["La", 0.6081, 0.2283, 0.7056], ["O", 0.0053, 0.4856, 0.63], ["O", 0.2881, 0.4214, 0.8778], ["O", 0.2994, 0.6152, 0.6299], ["O", 0.7686, 0.703, 0.9093], ["O", 0.3057, 0.917, 0.823], ["O", 0.5128, 0.4886, 0.6299], ["Nb", 0.1452, 0.4802, 0.6498], ["O", 0.6104, 0.2141, 0.8599], ["O", 0.5251, 0.4523, 0.8116], ["O", 0.6592, 0.8097, 0.96], ["Nb", 0.3266, 0.5994, 0.8865], ["O", 0.7628, 0.077, 0.915], ["O", 0.3697, 0.1921, 0.9596], ["O", 0.9387, 0.6459, 0.8431], ["O", 0.5139, 0.107, 0.9115], ["La", 0.1302, 0.172, 0.864], ["O", 0.1543, 0.5496, 0.6856], ["O", 0.7762, 0.7857, 0.8408], ["La", 0.8221, 0.5256, 0.8873], ["O", 0.9937, 0.0104, 0.9612], ["O", 0.2557, 0.6699, 0.8596], ["Nb", 0.1641, 0.6716, 0.9368], ["O", 0.6704, 0.3416, 0.6281], ["O", 0.6173, 0.0251, 0.6836], ["O", 0.8494, 0.0122, 0.6715], ["O", 0.0269, 0.6774, 0.913], ["O", 0.5622, 0.9563, 0.8747], ["O", 0.5221, 0.0437, 0.9635], ["O", 0.7811, 0.7568, 0.7274], ["Nb", 0.728, 0.1324, 0.8793], ["La", 0.4279, 0.3238, 0.7695], ["O", 0.3725, 0.0419, 0.6841], ["O", 0.1744, 0.014, 0.8906], ["O", 0.0742, 0.7703, 0.7851], ["O", 0.6289, 0.4934, 0.859], ["La", 0.0148, 0.8892, 0.9265], ["O", 0.0692, 0.1122, 0.7045], ["O", 0.4953, 0.0008, 0.6304], ["O", 0.8355, 0.9198, 0.7682], ["O", 0.3738, 0.212, 0.7228], ["La", 0.8137, 0.9995, 0.7236], ["Nb", 0.1738, 0.9464, 0.8031], ["O", 0.7069, 0.3213, 0.9629], ["Nb", 0.6463, 0.7262, 0.7585], ["Nb", 0.0919, 0.4089, 0.7859], ["O", 0.089, 0.2065, 0.9089], ["La", 0.8367, 0.9889, 0.8122], ["O", 0.3289, 0.7097, 0.9616], ["O", 0.5311, 0.5412, 0.7501], ["O", 0.7197, 0.1111, 0.7879], ["O", 0.0347, 0.3001, 0.6756], ["Nb", 0.2181, 0.0682, 0.7058], ["O", 0.5921, 0.7332, 0.7993], ["O", 0.0987, 0.56, 0.809], ["La", 0.9661, 0.287, 0.9325], ["O", 0.3133, 0.7852, 0.9093], ["O", 0.6297, 0.2872, 0.7518], ["O", 0.9046, 0.415, 0.776], ["O", 0.5004, 0.505, 0.9626], ["O", 0.1487, 0.8173, 0.9597], ["O", 0.0966, 0.3901, 0.744], ["O", 0.8191, 0.6455, 0.6308], ["O", 0.6508, 0.4335, 0.6831], ["O", 0.7665, 0.3952, 0.82], ["La", 0.349, 0.7138, 0.816], ["O", 0.1901, 0.859, 0.6296], ["O", 0.8377, 0.3276, 0.8954], ["O", 0.3721, 0.1729, 0.6257], ["O", 0.1344, 0.8994, 0.7224], ["O", 0.9938, 0.0332, 0.6271], ["Nb", 0.3377, 0.017, 0.6453], ["O", 0.034, 0.2463, 0.8044], ["Nb", 0.5432, 0.3124, 0.8383], ["Nb", 0.6649, 0.4861, 0.6461], ["O", 0.5678, 0.3828, 0.9208], ["O", 0.3592, 0.2044, 0.8488], ["O", 0.1842, 0.077, 0.6642], ["O", 0.8588, 0.1234, 0.8564], ["O", 0.8087, 0.6176, 0.7844], ["Nb", 0.5407, 0.2256, 0.9412], ["O", 0.1764, 0.5151, 0.9149], ["O", 0.5279, 0.219, 0.8022], ["O", 0.7978, 0.6626, 0.962], ["O", 0.4776, 0.6587, 0.8521], ["O", 0.6396, 0.8424, 0.6299], ["Nb", 0.7128, 0.2699, 0.7855], ["O", 0.1534, 0.3137, 0.6318], ["O", 0.2469, 0.0828, 0.7769], ["O", 0.0294, 0.5123, 0.9606], ["La", 0.9363, 0.6951, 0.7404], ["Nb", 0.6106, 0.6324, 0.834], ["Nb", 0.0043, 0.3946, 0.7114], ["O", 0.8027, 0.1593, 0.6289], ["La", 0.535, 0.8973, 0.9298], ["O", 0.2824, 0.5021, 0.7897], ["Nb", 0.0438, 0.1343, 0.6602], ["La", 0.3149, 0.3521, 0.9286], ["O", 0.9275, 0.5048, 0.7151], ["Nb", 0.6484, 0.653, 0.9399], ["La", 0.3493, 0.977, 0.8735]]}, "definitions": "The barrier for holes is the channel's valence edge less the insulator's, and that for electrons is the insulator's conduction edge less the channel's. By our own rule, the glass's valence edge passes over one filled level for every 20 anions, which in oxides usually puts it 0.2 to 0.7 eV under the highest, and with nitrogen can put it further. Its conduction edge passes over up to as many empty levels that are spread over fewer than ten atoms.", "run_times": ["r²SCAN and HSE06 on the channel's crystal (4 atoms): 11 s on 16 vCPUs (Intel Xeon).", "melt, quench and vibrations of the glass with PET-MAD, 6 runs (93 atoms): 1,845 to 2,363 s each on 4 vCPUs (AMD EPYC).", "r²SCAN relaxation of the glass in the DFT code, 6 runs (93 atoms): 279 to 1,120 s each on 16 vCPUs (Intel Xeon).", "levels of the glass in the DFT code, once with HSE06 and twice with dielectric-dependent PBE0, 6 runs (93 atoms): 301 to 709 s each on 16 vCPUs (Intel Xeon).", "melt and quench of the insulator on the channel with PET-MAD, 10 runs (276 atoms): 836 to 1,440 s each on 16 vCPUs (AMD EPYC, Intel Xeon).", "r²SCAN relaxation of the stack in the DFT code, 10 runs (366 atoms): 447 to 1,563 s each on 16 vCPUs (AMD EPYC, Intel Xeon)."]}